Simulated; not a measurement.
{"formula": "KNaNbBr6", "space_group": "P-31c", "property": "orbital make-up of the electronic states", "method": {"name": "r²SCAN+rVV10, with Löwdin's projections of the states", "program": "our DFT code", "known_error": "In our tests on 61 crystals, our DFT code and VASP agreed within 0.05 eV on a centre and 1 point on a share nine times in ten, but another choice of orbitals often changes a share by 10 to 60% of itself, and typically moves a centre by 0.1 eV, or by 0.3 for an early metal's d and 0.7 for a metal's p."}, "notes": ["Our DFT code projects the states on free atoms' orbitals, made orthogonal by Löwdin's method, and our own script averages over energy, so counts and shares are approximate.", "A shell's centre is the mean energy of the middle 80% of its filled states, over all its element's atoms, and its marks are the means around their 10% and 90% points. Its count includes its share of the bonds, so a formally empty shell has one too.", "Energies are from the valence-band top, and states are counted down to −17 eV. A shell may have gaps between its marks, so its centre is a mean and needn't be a level. Weight in a distant band can pull a mark far out, and the centre too.", "The shares of the highest filled and the lowest empty state are means over any states that are degenerate with them. Those within 0.3 eV can differ, since a flatter band nearby can outweigh that state.", "The rest of the states lies in shells that aren't named, such as most elements' outer s, or in no orbital, as between the atoms. Most metals' empty p shells aren't projected on, so their neighbours' counts and shares take in part of that weight.", "These states are calculated without spin–orbit coupling, which would split Br 4p.", "The remaining notes are on the crystal's structure and ground state.", "Without a U, the gap in r²SCAN+rVV10 of a compound with moments on an open d shell can be several times too narrow.", "r²SCAN+rVV10 can choose the wrong magnetic order, or give one to a crystal that really has none."], "caution": "The crystal's structure or ground state is in some doubt; see the notes after the results.", "values": {"filled_shells": {"K 3p": {"electrons_per_atom": 6.0, "centre_eV": -13.59, "lower_mark_eV": -13.6, "upper_mark_eV": -13.6}, "Nb 4d": {"electrons_per_atom": 3.6, "centre_eV": null, "lower_mark_eV": null, "upper_mark_eV": -0.2}, "Br 4p": {"electrons_per_atom": 5.4, "centre_eV": -3.1, "lower_mark_eV": -4.5, "upper_mark_eV": -2.0}}, "shares_within_0.3_eV_of_the_valence_band_top_percent": {"Nb 4d": 66, "Br 4p": 30, "the rest": 4}, "shares_within_0.3_eV_of_the_conduction_band_bottom_percent": {"Nb 4d": 72, "Br 4p": 24, "the rest": 4}, "shares_of_the_highest_filled_state_percent": {"Nb 4d": 64, "Br 4p": 34, "the rest": 2}, "shares_of_the_lowest_empty_state_percent": {"Nb 4d": 75, "Br 4p": 19, "the rest": 6}, "other_spins_edge_below_the_valence_band_top_eV": 1.81, "other_spins_edge_above_the_conduction_band_bottom_eV": 0.48, "top_and_bottom_have_opposite_spins": false}, "structure": {"cell": {"a": 7.221, "c": 13.185}, "sites": [["K", "2b", 0, 0, 0], ["Na", "2c", "1/3", "2/3", 0.25], ["Nb", "2d", "2/3", "1/3", 0.25], ["Br", "12i", 0.0347, 0.3856, 0.6353]], "relaxed_in": "r²SCAN+rVV10", "starting_structure": "a calculated one from the Alexandria database"}, "ground_state": {"method": "r²SCAN+rVV10", "program": "our DFT code", "energy_above_hull_meV_per_atom": 52, "magnetic_order": "ferromagnetic", "kind_of_order_is_decided_in_this_method": false}, "notes_on_the_results": {"notes": ["Part of Nb 4d lies far down, among the s bands, which pull its lower mark down to −8.8 eV, and can pull its centre too, which comes out at −3.72 eV, so neither is given as a value.", "The highest energy at which K 3p holds most of the states is −13.56 eV, and the next band begins 8.45 eV above that.", "The remaining notes are on the crystal's structure and ground state.", "The magnetic order is undecided, since the lowest states are too close to rank with confidence.", "A distortion to a lower symmetry strains the crystal by up to 0.4% and shifts atoms by up to 0.03 Å, which is averaged out in the structure that is given."]}, "run_times": {"this_property": ["Our DFT code, r²SCAN+rVV10 single point with density of states (18 atoms, 75 k-points, 405-point k-mesh for the density of states, spin-polarised): 3.2 min on 16 vCPUs (Intel Xeon)."]}}